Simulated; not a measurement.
{"material": "amorphous W₇₀Si₂₀P₁₀", "nominal_atomic_percent": {"P": 10.0, "Si": 20.0, "W": 70.0}, "how_its_cells_were_made": "The learned potential PET-MAD-S 1.6 cooled 6 melts of about 100 atoms (starting temperature 2900 to 3000 K) at 31 to 34 K/ps, with its pressure corrected to DFT's, to 45% of their starting temperature, and then to 300 K in a few ps. VASP, in r²SCAN at one k-point, without spin, then relaxed each glass's atoms and volume at 0 K. So fast a quench leaves more disorder than a real glass has, and the composition may really crystallise or unmix.", "cell": "Number 6 of 6. One cell's values scatter about the glass's.", "atoms_in_the_cell": {"P": 10, "Si": 20, "W": 70}, "structure": {"method": "A learned potential's quench, relaxed in r²SCAN by VASP.", "cubic_cell_side_angstrom": 11.479, "positions_angstrom": {"P": [[8.34, 10.54, 5.95], [9.65, 5.52, 10.94], [3.79, 7.03, 9.05], [2.47, 10.15, 8.15], [7.76, 7.35, 2.24], [0.35, 9.48, 2.32], [0.45, 1.01, 3.07], [3.48, 10.14, 10.81], [7.77, 3.54, 10.31], [6.01, 1.32, 6.15]], "Si": [[10.67, 0.16, 11.45], [1.98, 3.88, 2.09], [6.74, 11.2, 2.32], [4.98, 1.23, 1.0], [2.24, 6.23, 0.3], [3.76, 3.19, 8.79], [1.2, 2.67, 9.75], [0.13, 7.0, 9.38], [6.04, 6.11, 7.57], [3.36, 11.47, 5.85], [5.5, 4.06, 0.8], [8.3, 7.13, 4.93], [6.75, 8.16, 9.75], [8.98, 3.72, 8.17], [6.91, 10.5, 8.19], [9.37, 8.23, 8.75], [4.81, 5.22, 4.6], [8.36, 10.3, 10.32], [4.36, 9.51, 4.04], [1.21, 6.54, 6.34]], "W": [[1.65, 2.0, 5.11], [5.65, 10.9, 10.44], [4.07, 3.03, 6.07], [3.14, 3.64, 11.39], [2.66, 8.28, 1.75], [6.42, 3.22, 4.77], [8.36, 2.18, 6.44], [4.31, 10.34, 1.64], [0.64, 11.29, 9.26], [4.88, 0.71, 8.13], [7.85, 1.26, 9.0], [7.94, 5.09, 6.19], [4.72, 9.15, 8.29], [0.07, 7.7, 0.71], [11.1, 4.61, 8.98], [2.02, 8.43, 10.12], [5.38, 7.74, 2.59], [4.79, 0.67, 3.81], [1.69, 3.84, 7.32], [9.97, 8.05, 3.04], [0.76, 8.47, 4.56], [0.57, 2.07, 0.75], [0.96, 6.19, 2.65], [7.48, 8.17, 7.19], [6.2, 3.51, 7.78], [3.1, 1.11, 10.6], [9.37, 10.08, 1.32], [2.92, 8.87, 6.16], [7.54, 9.27, 3.91], [9.03, 3.44, 0.95], [10.29, 10.66, 3.93], [0.23, 4.6, 0.22], [10.59, 6.01, 4.57], [9.57, 5.73, 1.93], [5.7, 10.34, 5.97], [8.06, 5.86, 9.19], [2.2, 5.28, 9.48], [7.79, 0.79, 0.22], [2.14, 4.61, 4.56], [10.78, 9.39, 10.34], [0.39, 8.78, 7.65], [4.67, 8.02, 11.21], [8.85, 3.56, 3.93], [5.66, 2.34, 10.35], [10.47, 1.51, 5.02], [4.21, 3.16, 3.07], [11.25, 3.57, 3.11], [2.68, 1.25, 2.04], [6.89, 2.29, 2.22], [6.73, 5.06, 2.75], [7.76, 0.7, 4.35], [10.05, 6.4, 7.24], [0.7, 11.02, 6.2], [9.56, 10.82, 8.03], [3.12, 7.13, 4.25], [6.61, 6.31, 0.28], [10.78, 3.95, 6.1], [9.62, 1.22, 2.21], [10.96, 1.85, 7.69], [8.89, 7.75, 11.32], [9.97, 8.78, 5.88], [5.58, 7.58, 5.46], [10.07, 2.2, 10.27], [3.63, 5.78, 6.86], [5.21, 5.18, 9.87], [2.06, 10.64, 3.62], [1.52, 10.57, 0.5], [2.34, 1.26, 7.82], [6.88, 9.28, 0.78], [3.87, 5.67, 2.11]]}}, "density": {"method": "The volume that VASP's r²SCAN gave after the learned potential's quench.", "known_error": "Against 31 measured amorphous metals it was 3% high on average, and its root-mean-square error in a change was 9%.", "g_per_cm3": 15.1}, "resistivity": {"method": "Calculated by the Kubo–Greenwood formula, in r²SCAN without spin, by our plane-wave PAW DFT code, at 500 eV on a shifted 3×3×3 mesh. The formula's delta function is broadened to a half-width of 0.1 eV at 1/e of its height. The conductivity is averaged over the axes. The structure is VASP's relaxed one, with no thermal motion, so the temperature enters only by the Fermi function. Spin–orbit coupling, localisation beyond the cell, and a real sample's impurities, voids and surfaces are left out.", "known_error": "It narrowly missed our bar on 93 measured amorphous metals with under 40% of Mn, Fe and Co. It was about 10% low on average, and the root-mean-square error of the logarithm was 26% (32% among films), against 53% for one constant. By a split made afterwards, the 71 that are based on transition metals give 21% against 28%, with 83% of clearly different pairs in the right order, where our bar is 85%. All ten that measure over 300 µΩ cm came out at 0.4 to 0.7 of that. Only one of the 93 held nitrogen, and none was a boride or phosphide of an early transition metal.", "cautions": ["Some of these results are doubtful; see the notes after them."], "at_300_k_microohm_cm": 196.0, "at_other_broadenings_microohm_cm": {"0.05 eV": 203.0, "0.2 eV": 179.0, "0.4 eV": 163.0}, "notes_on_the_results": {"cautions": ["In this cell, the program found no broadening at which the conductivity is level at 300 K.", "Among the checked alloys that were calculated at 100 to 200 µΩ cm, one constant did as well as this method (22%), so a small difference from another such alloy may not be real."]}}, "density_of_states": {"method": "Our sums over the same levels, in r²SCAN without spin, by our plane-wave PAW DFT code, each broadened by exp(−x²/s²) with s = 0.15 eV, and counting both spins.", "known_error": "It wasn't checked against measurements. A measured Sommerfeld coefficient is larger than the bare one, by the electrons' coupling to vibrations and spins.", "at_the_fermi_level_per_ev_and_atom": 0.5}, "run_times": ["r²SCAN ground state and Kubo–Greenwood sums in our DFT code (100 atoms): 183 s on 16 vCPUs (AMD EPYC)."]}